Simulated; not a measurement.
{"formula": "MoCoIr2", "space_group": "Cmcm", "property": "magnetic moments under pressure", "method": {"name": "r²SCAN, from cells of slightly less and more volume with the shape and atoms relaxed, at 0 K", "program": "dft", "known_error": "In our tests of r²SCAN on three strongly magnetic metals, the net moment's fall with pressure was within 12% of the measured one in two of them, but three times too small in YFe₂, and in 29 crystals whose d ln m/d ln V was 1 or more, another meta-GGA found no magnetic order in half, and typically differed by a factor of two in the rest."}, "notes": ["The values leave out spin–orbit coupling.", "The remaining notes are on the crystal's structure and ground state.", "r²SCAN puts the magnetic metals Cr, Fe and Co too low in energy beside many of their compounds, so one that has been made can seem unstable, most of all where that element is among its competing phases.", "r²SCAN can give a metal moments that are too large, or that the real one lacks, and can choose the wrong order."], "values": {"log_moment_slope_with_log_volume": 1.96, "hydrostatic_bulk_modulus_GPa": 301}, "structure": {"cell": {"a": 5.42, "b": 9.347, "c": 4.303}, "sites": [["Mo", "4c", 0, 0.1708, 0.25], ["Co", "4c", 0, 0.6652, 0.25], ["Ir", "8g", 0.2458, 0.4109, 0.25]], "relaxed_in": "r²SCAN", "starting_structure": "a calculated one from the Open Quantum Materials Database"}, "ground_state": {"method": "r²SCAN", "program": "dft", "energy_above_hull_meV_per_atom": 33, "magnetic_order": "antiferromagnetic"}, "notes_on_the_results": {"notes": ["With 2% less and more volume (steps of 0.02 in ln V), and the shape and atoms relaxed, in the same magnetic order, the pressure changes by +6.31 and −5.74 GPa, which is a bulk modulus of 301 GPa. Each 1% of volume changes a by 0.33%, b by 0.36% and c by 0.31%.", "The integral of the spin density's size, which is 0.52 μB per atom, changes by −4.07% when squeezed and by +3.77% when stretched, so d ln m/d ln V is 1.96."]}, "run_times": {"this_property": ["r²SCAN relaxation in a fixed cell, 6 runs (16 atoms, 392 k-points, spin-polarised): from 25 s to 1.7 min (both of those: 3 steps) on 16 vCPUs, summing to 6.5 min."]}}